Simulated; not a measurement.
{"formula": "Ca2AuSi3", "space_group": "Fmmm", "property": "optical response and colour of a metal", "method": {"name": "r²SCAN", "program": "dft", "known_error": "In our tests on 21 metals, its reflectance near 633 nm missed the measured one by 4 percentage points in the median, but by 19 to 28 in copper, TiN and AuAl₂, and in an earlier test by 38 in VN."}, "notes": ["The spectrum is that of independent particles, without local fields or spin–orbit coupling. The free electrons' damping isn't calculated, but taken as 0.1 eV. The transitions between bands are smeared by 0.1 eV, and their lifetimes, which would smooth peaks and dips, are left out.", "A reflectance is a flat surface's at normal incidence, and the colour is that of its mirror reflection in daylight. They and ε are means over polarisations. The film is free-standing and has that mean ε, and the sunlight is AM1.5G. The sphere is far smaller than the wavelength, and a value for a range is a mean over photon energy.", "The lowest plasmon is taken as the first energy at which ε₁ rises through zero with an ε₂ under 2, or under 5 if that zero is sharp. The strongest peak of energy loss can lie far higher. Over 8 eV ε₁ often grazes zero, so the plasmon can be many eV wide, and another zero could have counted. Its energy hasn't been tested against measurement."], "structure": {"cell": {"a": 8.216, "b": 8.71, "c": 14.238}, "sites": [["Ca", "8f", 0.25, 0.25, 0.25], ["Ca", "8h", 0, 0.2488, 0], ["Au", "8i", 0, 0, 0.3335], ["Si", "8i", 0, 0, 0.1635], ["Si", "16n", 0.2457, 0, 0.0816]], "relaxed_in": "r²SCAN", "starting_structure": "a calculated one from the Open Quantum Materials Database"}, "values": {"unscreened_plasma_energy_of_free_electrons_eV": 2.05, "least_unscreened_plasma_energy_over_polarisations_eV": 1.68, "polarisation_of_plasmon_and_onset": "along a", "lowest_plasmon_eV": 13.48, "interband_onset_eV": null, "reflectance_percent": {"450 nm": 48, "550 nm": 43, "633 nm": 39, "650 nm": 38}, "permittivity_at_633_nm": {"ε1": 16, "ε2": 11}, "interband_ε2": {"0.5 eV": 18, "0.75 eV": 31, "1 eV": 14, "1.25 eV": 9.0, "1.5 eV": 7.4, "2 eV": 11, "3 eV": 14, "5 eV": 6.5}, "colour_CIELAB": {"L*": 71, "a*": -2, "b*": -5, "C*": 6}, "sunlight_absorbed_by_an_opaque_piece_percent": 58, "daylight_through_a_10_nm_film_percent": 24, "width_of_hyperbolic_range_eV": 0.0, "absorption_of_a_small_sphere_in_water_um2_per_um3": {"400 to 700 nm": 9.4, "700 to 1350 nm": 6.7}, "mean_interband_ε2_from_800_to_2500_nm": 16}, "ground_state": {"method": "r²SCAN", "program": "dft", "energy_above_hull_meV_per_atom": 0, "magnetic_order": "none"}, "notes_on_the_results": {"notes": ["The free electrons' plasma energy is 2.05 eV (2.4 along a, 1.7 along b and 2.0 along c). The plasmon is given for light polarised along a, where the crystal conducts best. That polarisation's ε₁ first rises through zero at 0.41 eV, but with an ε₂ of 16 that is too damped to count as a plasmon. The lowest zero that is sharp, or has little loss, is the plasmon at 13.48 eV.", "Up to 8 eV, the mean ε₂ of the transitions between bands has local peaks of 31 at 0.7 eV and 22 at 2.5 eV. For light polarised along a, the ε₂ of the transitions between bands is already over 1 at 0.3 eV, the lowest energy that is looked at, so no onset is given. A clear window, in which it stays under 1 just above the plasmon, is looked for only where the plasmon lies under 5 eV.", "At 633 nm, by axis, ε is 23 + 14i along a, 4.3 + 4.9i along b and 21 + 13i along c. Depending on the polarisation, it reflects 47% along a, 24% along b and 46% along c, a contrast of 24 points by the unrounded values.", "Between 0.5 and 5 eV, a small sphere of it in water absorbs with its most prominent peak at 1.12 eV, where its cross-section for each volume is 7.5 μm² per μm³ and ε is −0.80 + 10i for the polarisation that absorbs most. By 5 eV that cross-section has risen further, to 75. The sphere's plasmon needs ε₁ near −3.5 and a small ε₂.", "From 3.65 eV to 6.99 eV, ε₁ is negative for one polarisation and positive for another, and that is the widest of several such stretches. But to count as hyperbolic it has to be larger in size than ε₂ in both, and no such range is 0.05 eV wide. Within that stretch it comes nearest at 4.10 eV, where ε is −6.2 + 12i along a, 4.6 + 8.9i along b and −6.9 + 13i along c."]}, "run_times": {"this_property": ["r²SCAN single point with independent-particle optics (12 atoms, 243 k-points, 93 empty bands, k·p interpolation between the k-points): 29 min on 4 vCPUs (AMD EPYC)."]}}